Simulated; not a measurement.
{"formula": "C22H28N4O6", "space_group": "P-1", "property": "orbital make-up of the electronic states", "method": {"name": "r²SCAN+rVV10, with Löwdin's projections of the states", "program": "our DFT code", "known_error": "In our tests on 61 crystals, our DFT code and VASP agreed within 0.05 eV on a centre and 1 point on a share nine times in ten, but another choice of orbitals often changes a share by 10 to 60% of itself, and typically moves a centre by 0.1 eV, or by 0.3 for an early metal's d and 0.7 for a metal's p."}, "notes": ["Our DFT code projects the states on free atoms' orbitals, made orthogonal by Löwdin's method, and our own script averages over energy, so counts and shares are approximate.", "A shell's centre is the mean energy of the middle 80% of its filled states, over all its element's atoms, and its marks are the means around their 10% and 90% points. Its count includes its share of the bonds, so a formally empty shell has one too.", "What a shell has below the lowest energy that is counted, as in the 2s bands of N, O and F, is left out, so its count can be short.", "Energies are from the valence-band top, and states are counted down to −12 eV. A shell may have gaps between its marks, so its centre is a mean and needn't be a level. Weight in a distant band can pull a mark far out, and the centre too.", "The shares of the highest filled and the lowest empty state are means over any states that are degenerate with them. Those within 0.3 eV can differ, since a flatter band nearby can outweigh that state.", "The rest of the states lies in shells that aren't named, such as most elements' outer s, or in no orbital, as between the atoms.", "The remaining notes are on the crystal's structure and ground state.", "In a crystal of molecules, the gap in r²SCAN+rVV10 was typically 35 to 45% narrower than by G₀W₀ in our tests."], "structure": {"cell": {"a": 5.126, "b": 10.817, "c": 10.761, "alpha": 120.15, "beta": 92.78, "gamma": 100.07}, "sites": [["C", "2i", 0.0374, 0.453, 0.2668], ["C", "2i", 0.0553, 0.3412, 0.3075], ["C", "2i", 0.1234, 0.3478, 0.7209], ["C", "2i", 0.1375, 0.4534, 0.6827], ["C", "2i", 0.1738, 0.8407, 0.6417], ["C", "2i", 0.2106, 0.5743, 0.144], ["C", "2i", 0.2129, 0.4662, 0.177], ["C", "2i", 0.3156, 0.8721, 0.0604], ["C", "2i", 0.3704, 0.9948, 0.0299], ["C", "2i", 0.3932, 0.9882, 0.5419], ["C", "2i", 0.4005, 0.8597, 0.563], ["H", "2i", 0.02, 0.1826, 0.4218], ["H", "2i", 0.0821, 0.7938, 0.1526], ["H", "2i", 0.1859, 0.9437, 0.7447], ["H", "2i", 0.1949, 0.9709, 0.4846], ["H", "2i", 0.1988, 0.9769, 0.9533], ["H", "2i", 0.2523, 0.2707, 0.6815], ["H", "2i", 0.2782, 0.4588, 0.6125], ["H", "2i", 0.3485, 0.6976, 0.6842], ["H", "2i", 0.343, 0.5907, 0.0751], ["H", "2i", 0.346, 0.392, 0.1331], ["H", "2i", 0.3652, 0.0977, 0.1286], ["H", "2i", 0.3816, 0.7582, 0.4577], ["H", "2i", 0.4186, 0.0881, 0.6496], ["H", "2i", 0.4065, 0.1204, 0.3742], ["O", "2i", 0.1122, 0.8785, 0.1331], ["O", "2i", 0.2735, 0.31, 0.318], ["O", "2i", 0.4423, 0.7767, 0.0219], ["N", "2i", 0.0476, 0.6671, 0.1952], ["N", "2i", 0.1708, 0.7216, 0.6688]], "relaxed_in": "r²SCAN+rVV10", "starting_structure": "a measured one from the Crystallography Open Database"}, "values": {"filled_shells": {"C 2p": {"electrons_per_atom": 2.7, "centre_eV": -4.59, "lower_mark_eV": -9.1, "upper_mark_eV": -1.3}, "H 1s": {"electrons_per_atom": 0.7, "centre_eV": -5.07, "lower_mark_eV": -9.6, "upper_mark_eV": -1.8}, "O 2p": {"electrons_per_atom": 4.7, "centre_eV": -2.9, "lower_mark_eV": -7.1, "upper_mark_eV": -0.2}, "N 2p": {"electrons_per_atom": 3.7, "centre_eV": -4.37, "lower_mark_eV": -9.8, "upper_mark_eV": -0.4}}, "shares_within_0.3_eV_of_the_valence_band_top_percent": {"O 2p": 64, "N 2p": 16, "C 2p": 13, "H 1s": 4, "the rest": 3}, "shares_within_0.3_eV_of_the_conduction_band_bottom_percent": {"C 2p": 63, "N 2p": 26, "O 2p": 6, "H 1s": 1, "the rest": 4}, "shares_of_the_highest_filled_state_percent": {"O 2p": 87, "C 2p": 9, "N 2p": 2, "H 1s": 1, "the rest": 2}, "shares_of_the_lowest_empty_state_percent": {"C 2p": 63, "N 2p": 25, "O 2p": 7, "H 1s": 1, "the rest": 4}}, "ground_state": {"method": "r²SCAN+rVV10", "program": "our DFT code", "energy_above_hull_meV_per_atom": 146, "magnetic_order": "none"}, "notes_on_the_results": {"notes": ["The remaining notes are on the crystal's structure and ground state.", "Its volume ends 5% smaller than in the measured structure from which it began. The calculation leaves out thermal and zero-point expansion."]}, "run_times": {"this_property": ["Our DFT code, r²SCAN+rVV10 single point with density of states (60 atoms, 45 k-points, 396-point k-mesh for the density of states): 94 s on 16 vCPUs (AMD EPYC)."]}}